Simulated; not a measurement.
{"formula": "NdCoGe", "space_group": "P4/nmm", "property": "orbital make-up of the electronic states", "method": {"name": "r²SCAN, with Löwdin's projections of the states", "program": "our DFT code", "known_error": "In our tests on 61 crystals, our DFT code and VASP agreed within 0.05 eV on a centre and 1 point on a share nine times in ten, but another choice of orbitals often changes a share by 10 to 60% of itself, and typically moves a centre by 0.1 eV, or by 0.3 for an early metal's d and 0.7 for a metal's p."}, "notes": ["Our DFT code projects the states on free atoms' orbitals, made orthogonal by Löwdin's method, and our own script averages over energy, so counts and shares are approximate.", "A shell's centre is the mean energy of the middle 80% of its filled states, over all its element's atoms, and its marks are the means around their 10% and 90% points. Its count includes its share of the bonds, so a formally empty shell has one too.", "Energies are from the Fermi level, and states are counted down to −12 eV, or −17 for Nd 5d, Ge 4s and Ge 4p. A shell may have gaps between its marks, so its centre is a mean and needn't be a level. Weight in a distant band can pull a mark far out, and the centre too.", "Densities of states are of both spins, and are converged to about 5%, except beside narrow peaks and in dips. Those at the Fermi level are averaged over about 0.1 eV, so beside a steep edge they take in its tail.", "The rest of the states lies in shells that aren't named, such as most elements' outer s, or in no orbital, as between the atoms. Most metals' empty p shells aren't projected on, so their neighbours' counts and shares take in part of that weight.", "The d shell of Nd is wide enough to take in part of the neighbours' states, so its weight in the filled states and at the Fermi level can be too high.", "The remaining notes are on the crystal's structure and ground state.", "Nd is calculated as trivalent, with its 4f electrons held in the core, so their moment and levels are left out. Its PAW file is pslibrary's, regenerated with an added f projector that was set by agreement with VASP.", "r²SCAN puts the magnetic metals Cr, Fe and Co too low in energy beside many of their compounds, so one that has been made can seem unstable, most of all where that element is among its competing phases.", "r²SCAN can give a metal moments that are too large, or that the real one lacks, and can choose the wrong order."], "caution": "The crystal's structure or ground state is in some doubt; see the notes after the results.", "structure": {"origin_choice": 2, "cell": {"a": 4.279, "c": 6.599}, "sites": [["Nd", "2c", 0.25, 0.25, 0.3052], ["Co", "2a", 0.75, 0.25, 0], ["Ge", "2c", 0.25, 0.25, 0.8089]], "relaxed_in": "r²SCAN", "starting_structure": "a measured one from the Crystallography Open Database"}, "values": {"filled_shells": {"Nd 5d": {"electrons_per_atom": 2.3, "centre_eV": -2.08, "lower_mark_eV": -6.6, "upper_mark_eV": -0.4}, "Co 3d": {"electrons_per_atom": 7.8, "centre_eV": -2.09, "lower_mark_eV": -3.6, "upper_mark_eV": -0.7}, "Ge 4s": {"electrons_per_atom": 1.4, "centre_eV": -8.88, "lower_mark_eV": -9.7, "upper_mark_eV": -6.1}, "Ge 4p": {"electrons_per_atom": 3.2, "centre_eV": -2.73, "lower_mark_eV": -4.5, "upper_mark_eV": -0.7}}, "states_at_the_fermi_level_per_eV_per_atom": 0.37, "mean_states_per_eV_per_atom_in_ranges_from_the_fermi_level": {"−1.5 to 0 eV": 1.01, "−0.3 to 0 eV": 0.59, "0 to 0.3 eV": 0.35, "0 to 1.5 eV": 0.56}, "shares_at_the_fermi_level_percent": {"Co 3d": 44, "Nd 5d": 33, "Ge 4p": 16, "Ge 4s": 1, "the rest": 7}, "states_at_the_fermi_level_per_eV_per_atom_of_its_element": {"Nd 5d": 0.37, "Co 3d": 0.49, "Ge 4s": 0.006, "Ge 4p": 0.18}}, "ground_state": {"method": "r²SCAN", "program": "our DFT code", "energy_above_hull_meV_per_atom": 26, "magnetic_order_without_4f_moments": "antiferromagnetic"}, "notes_on_the_results": {"notes": ["Within 1.5 eV of the Fermi level the density of states, per eV and atom and averaged over about 0.1 eV, is highest (1.55) at −1.10 eV. Within 1.5 eV of the Fermi level it is lowest (0.32) at +0.10 eV.", "The remaining notes are on the crystal's structure and ground state.", "Learned potentials relaxed some other structures of this formula and put them higher, and DFT didn't calculate them, so one may still be lower.", "In its magnetic order, a distortion shifts atoms by up to 0.04 Å, which is averaged out in the structure that is given."]}, "run_times": {"this_property": ["Our DFT code, r²SCAN single point with density of states (24 atoms, 7×7×7 k-mesh, 13×13×13 k-mesh for the density of states, spin-polarised): 14 min on 16 vCPUs (AMD EPYC)."]}}